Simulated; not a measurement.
{"formula": "AgPu2S4", "space_group": "Fd-3m", "property": "Bader charges", "method": {"name": "r²SCAN+rVV10, with Bader's analysis of the density", "program": "our DFT code", "known_error": "In our tests on over 100 crystals, our DFT code's and VASP's mean charges of an element differed by 0.01 e in the median, and by about 0.3 e at most, in perchlorates, where our DFT code's match a calculation with all the electrons."}, "notes": ["A Bader charge is not an oxidation state: in a salt it's usually smaller, and in an alloy it also counts how the atoms share the space.", "Our own script averages the atoms' charges, and gives any maximum of the density on a bond between two like atoms of a non-metal or metalloid to those atoms.", "Electrons between the atoms, as in an electride, count as an atom's unless the density has a maximum there.", "The values leave out spin–orbit coupling.", "The remaining notes are on the crystal's structure and ground state.", "A partly filled 5f shell has several states in r²SCAN, and a calculation can end in one that is up to 0.1 eV per atom above the lowest, with another gap and another ranking of the magnetic orders.", "r²SCAN puts the filled 5f levels of plutonium too high and the empty ones too low, which can close a gap, and then makes its magnetic order unreliable.", "r²SCAN+rVV10 can give a metal moments that are too large, or that the real one lacks, and can choose the wrong order."], "caution": "The crystal's structure or ground state is in some doubt; see the notes after the results.", "structure": {"origin_choice": 2, "cell": {"a": 11.302}, "sites": [["Ag", "8a", 0.125, 0.125, 0.125], ["Pu", "16d", 0.5, 0.5, 0.5], ["S", "32e", 0.2584, 0.2584, 0.2584]], "relaxed_in": "r²SCAN+rVV10", "starting_structure": "a calculated one from the Alexandria database"}, "values": {"mean_charges_e": {"Ag": 0.53, "Pu": 1.91, "S": -1.09}, "mean_basin_volumes_Å3": {"Ag": 24.2, "Pu": 19.4, "S": 29.3}}, "ground_state": {"method": "r²SCAN+rVV10", "program": "our DFT code", "energy_above_hull_meV_per_atom": 71, "magnetic_order": "ferromagnetic"}, "notes_on_the_results": {"notes": ["The remaining notes are on the crystal's structure and ground state.", "The ground state's moments on plutonium are the spins alone, without the orbital moments that spin–orbit coupling brings. The real moments on plutonium, and their order, may be quite different, or they may vanish."]}, "run_times": {"this_property": ["Our DFT code, r²SCAN+rVV10 single point with Bader charges (14 atoms, 7×7×7 k-mesh, spin-polarised): 1.9 min on 16 vCPUs (Intel Xeon)."]}}